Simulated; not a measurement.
{"formula": "SrAl2Si2O8", "space_group": "P-3c1", "property": "Seebeck coefficient against doping and temperature", "of": {"carriers": "electrons"}, "method": {"name": "Boltzmann equation at a constant relaxation time, on HSE06's bands with spin–orbit coupling, as our own script fitted them to its levels and r²SCAN's", "program": "The DFT code and BoltzTraP2 26.3.1", "known_error": "In our only tests with gaps over 1 eV in r²SCAN, on three oxides and TiCoSb, whose gaps reach 2.2 eV, it fell short of all 14 measured coefficients, typically by a third. Our checks add no k-points between the lines that a note describes, so a value can occasionally be off by several times what they show, above all where many bands cross near an edge, as in a supercell."}, "notes": ["Each mass is that of one parabolic band with as many electrons and the same conductivity or Seebeck coefficient.", "The values without an axis are for grains of all orientations side by side.", "While one sign of carrier conducts, the coefficient depends on how the relaxation time changes with energy, and not on its length. The second set of values has scattering in proportion to the density of states, which in doped crystals missed measurements by more, nearly always falling short, and sometimes had the wrong sign.", "The highest power factor is sought among the dopings of 10¹⁷ to 10²¹ per cm³ that give the coefficient the carriers' own sign, and leave the Fermi level within 0.5 eV of the gap.", "Doping only moves the Fermi level in the static crystal's bands, which is crude at 10²¹ per cm³. Phonon drag and polarons are left out, and whether the crystal can be so doped or so heated isn't calculated.", "The remaining notes are on the crystal's structure and ground state.", "The gap in r²SCAN is typically 20 to 30% too narrow, by our tests."], "structure": {"cell": {"a": 5.195, "c": 15.22}, "sites": [["Sr", "2b", 0, 0, 0], ["Al", "4d", "1/3", "2/3", 0.1446], ["Si", "4d", "1/3", "2/3", 0.3606], ["O", "4d", "1/3", "2/3", 0.2565], ["O", "12g", 0.0124, 0.41, 0.3993]], "relaxed_in": "r²SCAN", "starting_structure": "a calculated one from the Materials Project"}, "values": {"net_doping_per_cm3": [1e+18, 1e+19, 1e+20, 1e+21], "seebeck_coefficient_microvolt_per_K": {"300 K": [-395, -204, -65, null], "600 K": [-485, -290, null, null], "900 K": [-538, -342, null, null]}, "seebeck_coefficient_with_scattering_by_density_of_states_microvolt_per_K": {"300 K": [-353, -164, -44, null], "600 K": [-439, -245, null, null], "900 K": [-490, -294, null, null]}, "seebeck_coefficient_by_axis_microvolt_per_K": {"a": {"300 K": [-395, -204, -66, null], "600 K": [-485, -290, null, null], "900 K": [-539, -342, null, null]}, "c": {"300 K": [-395, -204, -65, null], "600 K": [-484, -289, null, null], "900 K": [null, null, null, null]}}, "conductivity_over_relaxation_time_1e18_per_ohm_m_s": {"300 K": [0.06, 0.6, 5.7, null], "600 K": [0.058, 0.58, null, null], "900 K": [0.057, null, null, null]}, "conductivity_over_relaxation_time_by_axis_1e18_per_ohm_m_s": {"a": {"300 K": [0.061, 0.61, 5.9, null], "600 K": [0.06, 0.6, 5.8, null], "900 K": [0.059, 0.58, null, null]}, "c": {"300 K": [0.057, 0.57, 5.4, null], "600 K": [0.055, 0.55, null, null], "900 K": [null, null, null, null]}}, "fermi_level_above_the_conduction_band_bottom_eV": {"300 K": [-0.05, 0.02, 0.16, null], "600 K": [-0.16, -0.04, 0.15, null], "900 K": [-0.29, -0.11, 0.12, null]}, "conductivity_mass_in_electron_masses": {"300 K": [0.47, 0.47, 0.49, null], "600 K": [0.48, 0.49, null, null], "900 K": [0.49, null, null, null]}, "seebeck_mass_in_electron_masses": {"300 K": [0.46, 0.46, 0.48, null], "600 K": [0.47, 0.47, null, null], "900 K": [0.47, 0.47, null, null]}, "highest_power_factor_over_relaxation_time_1e10_W_per_m_K2_s": {"300 K": null, "600 K": null, "900 K": null}, "doping_at_that_power_factor_per_cm3": {"300 K": null, "600 K": null, "900 K": null}, "seebeck_coefficient_at_that_power_factor_microvolt_per_K": {"300 K": null, "600 K": null, "900 K": null}, "gap_of_these_bands_eV": 6.56}, "ground_state": {"method": "r²SCAN", "program": "dft", "energy_above_hull_meV_per_atom": 8, "magnetic_order": "none"}, "notes_on_the_results": {"notes": ["The bands are r²SCAN's, corrected by a fit to HSE06's own levels at 37 k-points. Near the edges the fit misses a point that is left out of it by about 1 meV, on average.", "The bands have a gap of 6.56 eV, against a gap of 5.43 eV in r²SCAN with spin–orbit coupling.", "The sums count the calculated bands' states within 1.2 eV of the band edges, with BoltzTraP2's limit on the Fermi function's argument (fd._FD_XMAX) set to 60. For the second set, our script finds the mean squared velocity at each energy in bins of 0.005 meV, on up to eight randomly shifted k-meshes.", "BoltzTraP2 interpolated the bands from 483 k-points that symmetry leaves distinct, and misses further points near the edges by about 1 meV. The crystal's lattice planes lie up to 15.2 Å apart, so each k-point near a band edge was put on a line of 16 across the zone, at right angles to those planes. As a check, the sums were repeated with lines of half as many, and with a Fourier series that is smoother from one line to the next, each time with other random shifts. That changes the given tables of Seebeck coefficients and conductivities by 5% or less, with a coefficient's size taken as at least 86 μV/K and at most 500. Any that it changes by over 5%, or doesn't give, is null, as is an axis's coefficient wherever its conductivity is. So is any mass or power factor that rests on one, or itself changes by over 10%, or whose best doping isn't settled.", "A Seebeck coefficient is also null where the Fermi level would lie over 0.5 eV beyond the gap, which wasn't calculated.", "The remaining notes are on the crystal's structure and ground state.", "The crystal lies 8 meV per atom above another structure of this formula, one from OQMD in space group P2_1/c."]}, "run_times": {"this_property": ["r²SCAN+SOC single point with band energies, 4 runs (26 atoms, 36 k-points): from 17 s (bands at 7 k-points) to 48 s (bands at 42 k-points) on 16 vCPUs (Intel Xeon), summing to 2.1 min.", "Gaussian-process model of a hybrid's correction to the bands, 3 runs: 1 to 2 s each on 4 vCPUs (AMD EPYC), summing to 5 s.", "HSE06+SOC single point with band energies, 5 runs (26 atoms, 36 k-points, bands at 6 k-points, light settings): 3.5 to 4.9 min each on 32 vCPUs (Intel Xeon), summing to 20 min.", "r²SCAN+SOC single point with band energies, 4 runs (26 atoms, 36 k-points): from 57 s (bands at 107 k-points) to 4.1 min (bands at 108 k-points) on 16 vCPUs (Intel Xeon), summing to 8.2 min.", "BoltzTraP2, band interpolation and Boltzmann transport, 3 runs (26 atoms, 14 bands): from 18 s (247 irreducible k-points) to 51 s (483 irreducible k-points) on 4 vCPUs (AMD EPYC), summing to 1.8 min.", "Together these used 14 vCPU-hours."]}}